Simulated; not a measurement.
{"material": "ScCo on diamond(110)", "family": "contacts to diamond", "design": {"semiconductor": "diamond", "face": "(110)", "contact": "ScCo", "termination": null}, "name": "ScCo on diamond(110)", "semiconductor": "diamond", "semiconductor_face": "(110)", "contact": "ScCo", "contact_structure": "relaxed from COD 1523971", "contact_space_group": "Pm-3m", "spin": "none, so any magnetic order is left out", "terminating_element": null, "segregated_element": null, "method": "Periodic cells of alternating semiconductor and contact, each with two interfaces and its own orientation of the contact, which takes the strain. The learned potential PET-MAD chose each cell's endings and arrangement. Our DFT code then relaxed all but the semiconductor's middle in r²SCAN (PAW, 480 eV). A barrier joins r²SCAN's Fermi level to the bulk's HSE06 band edges through the electrostatic potential in that middle, with spin–orbit coupling in the valence edge. It and the interface energy are means of the cell's two interfaces. The interface energy is against the bulk semiconductor and the strained contact, whose strain energy is the learned potential's, at the chemical potentials given, which are in the middle of any range that is left free, and against the pure element for any added atoms. That with no reservoir has each cell at the potentials that favour it least, of those that the two crystals allow. A relaxation has settled once its forces are under 0.12 eV/Å and the next step promises under 0.03 eV, or once they are under 0.35 eV/Å and two steps have gained under 0.03 eV.", "check_against_measurements": {"summary": "This method failed its comparison with measurements on such contacts. Against published hole barriers of 38 contacts on bare or terminated diamond, it was 0.62 eV off (root mean square), and 0.31 eV too high on average. The difference between two contacts or terminations was 0.66 eV off, which ties with the 0.67 eV of predicting none. Compounds and interface energies are unchecked. That comparison came before terminated faces were made to keep their order, and a rerun of most of those cases was no better. The calculated gap is 5.30 eV, against a measured 5.47 (as quoted by Baumann and Nemanich, Journal of Applied Physics 83, 2072, 1998). So these values are this method's, and aren't known to be a real contact's.", "properties": {}}, "notes": ["with one cell, the barrier is that of the arrangement found, and another search could give a different one", "every interface is clean and at 0 K; the search lets the outer 3 to 4 Å of each crystal mix, which for a reactive metal can take up most or all of the contact, as that may be only 11 Å thick", "the search is short and can miss the lowest arrangement, and the barriers have no image lowering or band bending", "the k-mesh is shifted to leave out the zone's centre, so states at a band's very edge aren't sampled; a negative barrier means that the Fermi level lies in the band, and its size is rough", "VASP supplied the band edges' small steps from the k-mesh to the true extrema, and the spin–orbit shift"], "electron_barrier_eV": 4.23, "hole_barrier_eV": 1.06, "hse06_band_gap_eV": 5.3, "interface_energy_J_per_m2": 3.52, "interface_energy_with_no_reservoir_J_per_m2": 3.52, "values_are": "means over the cells", "cells_without_a_result": 0, "barrier_standard_error_eV": 0.14, "barrier_standard_error_is": "from the 0.14 eV by which such a contact's cells usually scatter", "chemical_potentials_against_the_elements_eV": {"C": 0.0, "Sc": -0.32, "Co": -0.32}, "cells": [{"contact_face": "(110)", "contact_strains_percent": [-1.8, -1.8], "area_angstrom2": 26.9, "formula": "C79Co12Sc12", "electron_barrier_eV": 4.23, "hole_barrier_eV": 1.06, "interface_energy_J_per_m2": 3.52, "rough_electron_barriers_at_the_semiconductors_upper_and_lower_faces_from_the_field_in_its_middle_eV": [4.16, 4.3], "k_mesh": [6, 4, 1], "largest_force_eV_per_angstrom": 0.268, "relaxation_settled": true, "thickest_mixed_layer_angstrom": 0.0, "contact_atoms": 24, "contact_atoms_over_3.6_angstrom_from_the_semiconductors": 15, "structure_from_the_learned_potential": {"lattice_angstrom": [[2.518, 3.561, 0.0], [-5.035, 3.561, 0.0], [-0.012, 1.328, 29.813]], "species": ["Sc", "Sc", "Co", "Co", "Sc", "Sc", "Co", "Co", "C", "C", "C", "C", "C", "C", "C", "C", "C", "C", "C", "C", "C", "C", "C", "C", "C", "C", "C", "C", "C", "C", "C", "C", "C", "C", "C", "C", "C", "C", "C", "C", "C", "C", "C", "C", "C", "C", "C", "C", "C", "C", "C", "C", "C", "C", "C", "C", "C", "C", "C", "C", "C", "C", "C", "C", "C", "C", "C", "C", "C", "C", "C", "C", "C", "C", "C", "C", "C", "C", "C", "C", "C", "C", "C", "C", "C", "C", "C", "Co", "Sc", "Co", "Sc", "Co", "Sc", "Co", "Sc", "Co", "Co", "Sc", "Sc", "Co", "Co", "Sc", "Sc"], "cartesian_positions_angstrom": [[-2.602, 3.261, -10.978], [-0.053, 1.506, -10.944], [-2.598, 5.954, -10.958], [-0.078, 4.165, -10.929], [-1.427, 5.036, -8.825], [1.193, 3.342, -8.728], [-1.206, 2.404, -8.661], [-3.977, 4.136, -8.582], [1.266, 1.785, -6.968], [-2.456, 6.232, -6.934], [-0.04, 2.616, -6.912], [-2.507, 2.608, -6.873], [-1.268, 1.806, -6.857], [-1.237, 5.385, -6.786], [-3.769, 4.457, -5.68], [-2.512, 3.592, -5.677], [0.007, 0.011, -5.682], [1.256, 4.412, -5.676], [-0.001, 3.556, -5.677], [-1.251, 4.434, -5.636], [-2.518, 2.671, -4.403], [1.264, 1.783, -4.407], [-2.513, 6.232, -4.406], [0.002, 2.66, -4.412], [-1.262, 1.776, -4.408], [-1.254, 5.336, -4.387], [-2.518, 3.561, -3.147], [-1.259, 4.451, -3.147], [-2.518, 7.121, -3.147], [-3.777, 4.451, -3.147], [0.0, 3.561, -3.147], [-1.259, 0.89, -3.147], [-1.259, 5.341, -1.888], [-2.518, 2.67, -1.888], [-3.777, 5.341, -1.888], [-2.518, 6.231, -1.888], [-1.259, 1.78, -1.888], [0.0, 2.67, -1.888], [-2.518, 3.561, -0.629], [-1.259, 4.451, -0.629], [-2.518, 7.121, -0.629], [-3.777, 4.451, -0.629], [0.0, 3.561, -0.629], [1.259, 4.451, -0.629], [-1.259, 5.341, 0.629], [-2.518, 2.67, 0.629], [-3.777, 5.341, 0.629], [-2.518, 6.231, 0.629], [-1.259, 1.78, 0.629], [0.0, 2.67, 0.629], [-2.518, 3.561, 1.888], [-1.259, 4.451, 1.888], [-2.518, 7.121, 1.888], [-3.777, 4.451, 1.888], [0.0, 3.561, 1.888], [1.259, 4.451, 1.888], [-1.259, 5.341, 3.147], [-2.518, 2.67, 3.147], [-3.777, 5.341, 3.147], [-2.518, 6.231, 3.147], [-1.259, 1.78, 3.147], [0.0, 2.67, 3.147], [-0.001, 3.565, 4.388], [1.258, 4.45, 4.396], [2.517, 3.562, 4.403], [-2.517, 3.563, 4.409], [-1.259, 4.456, 4.41], [-3.777, 4.449, 4.406], [-0.005, 2.678, 5.63], [-1.259, 1.776, 5.656], [-2.515, 2.675, 5.673], [1.251, 1.779, 5.663], [-2.523, 6.228, 5.667], [-1.258, 5.35, 5.677], [-0.008, 3.573, 6.896], [1.254, 4.435, 6.912], [-3.792, 4.443, 6.943], [-1.26, 4.452, 6.943], [2.504, 3.559, 6.938], [-2.524, 3.593, 6.954], [0.005, 2.64, 8.031], [-2.518, 2.649, 8.15], [-1.259, 1.811, 8.161], [-1.231, 5.392, 8.181], [1.213, 1.805, 8.182], [-2.519, 6.209, 8.217], [-1.325, 1.078, 9.508], [-4.89, 3.662, 9.926], [-2.551, 4.58, 9.989], [-2.828, 2.048, 10.026], [0.029, 2.805, 10.137], [-1.336, 3.73, 12.248], [-1.334, 1.069, 12.203], [1.198, 1.937, 12.269], [-3.868, 2.834, 12.276], [-0.095, 0.168, 14.455], [-2.585, 1.93, 14.445], [-0.076, 2.835, 14.454], [-2.602, 4.607, 14.464], [1.175, 1.936, 16.661], [-1.344, 3.717, 16.662], [-1.342, 1.055, 16.661], [-3.867, 2.823, 16.642]]}, "structure_relaxed_in_r2scan": {"lattice_angstrom": [[2.518, 3.561, 0.0], [-5.035, 3.561, 0.0], [0.008, 1.37, 29.742]], "species": ["Sc", "Sc", "Co", "Co", "Sc", "Sc", "Co", "Co", "C", "C", "C", "C", "C", "C", "C", "C", "C", "C", "C", "C", "C", "C", "C", "C", "C", "C", "C", "C", "C", "C", "C", "C", "C", "C", "C", "C", "C", "C", "C", "C", "C", "C", "C", "C", "C", "C", "C", "C", "C", "C", "C", "C", "C", "C", "C", "C", "C", "C", "C", "C", "C", "C", "C", "C", "C", "C", "C", "C", "C", "C", "C", "C", "C", "C", "C", "C", "C", "C", "C", "C", "C", "C", "C", "C", "C", "C", "C", "Co", "Sc", "Co", "Sc", "Co", "Sc", "Co", "Sc", "Co", "Co", "Sc", "Sc", "Co", "Co", "Sc", "Sc"], "cartesian_positions_angstrom": [[-2.657, 3.204, -10.923], [-0.101, 1.465, -10.923], [-2.649, 5.915, -10.937], [-0.13, 4.122, -10.917], [-1.505, 4.976, -8.783], [1.154, 3.33, -8.703], [-1.206, 2.333, -8.669], [-4.054, 4.126, -8.599], [1.254, 1.783, -6.97], [-2.468, 6.24, -6.925], [-0.056, 2.616, -6.896], [-2.516, 2.61, -6.842], [-1.287, 1.795, -6.845], [-1.234, 5.389, -6.788], [-3.769, 4.459, -5.683], [-2.509, 3.599, -5.685], [0.001, 0.009, -5.681], [1.245, 4.403, -5.682], [-0.013, 3.547, -5.672], [-1.249, 4.447, -5.639], [-2.519, 2.669, -4.409], [1.261, 1.785, -4.415], [-2.512, 6.233, -4.411], [-0.007, 2.656, -4.407], [-1.267, 1.769, -4.412], [-1.255, 5.342, -4.387], [-2.518, 3.561, -3.147], [-1.259, 4.451, -3.147], [-2.518, 7.121, -3.147], [-3.777, 4.451, -3.147], [0.0, 3.561, -3.147], [-1.259, 0.89, -3.147], [-1.259, 5.341, -1.888], [-2.518, 2.67, -1.888], [-3.777, 5.341, -1.888], [-2.518, 6.231, -1.888], [-1.259, 1.78, -1.888], [0.0, 2.67, -1.888], [-2.518, 3.561, -0.629], [-1.259, 4.451, -0.629], [-2.518, 7.121, -0.629], [-3.777, 4.451, -0.629], [0.0, 3.561, -0.629], [1.259, 4.451, -0.629], [-1.259, 5.341, 0.629], [-2.518, 2.67, 0.629], [-3.777, 5.341, 0.629], [-2.518, 6.231, 0.629], [-1.259, 1.78, 0.629], [0.0, 2.67, 0.629], [-2.518, 3.561, 1.888], [-1.259, 4.451, 1.888], [-2.518, 7.121, 1.888], [-3.777, 4.451, 1.888], [0.0, 3.561, 1.888], [1.259, 4.451, 1.888], [-1.259, 5.341, 3.147], [-2.518, 2.67, 3.147], [-3.777, 5.341, 3.147], [-2.518, 6.231, 3.147], [-1.259, 1.78, 3.147], [0.0, 2.67, 3.147], [0.001, 3.558, 4.398], [1.256, 4.45, 4.406], [2.516, 3.562, 4.408], [-2.517, 3.561, 4.412], [-1.257, 4.449, 4.41], [-3.776, 4.446, 4.406], [0.007, 2.667, 5.639], [-1.25, 1.779, 5.667], [-2.511, 2.669, 5.675], [1.259, 1.77, 5.666], [-2.519, 6.22, 5.669], [-1.255, 5.347, 5.676], [-0.003, 3.569, 6.894], [1.27, 4.426, 6.908], [-3.783, 4.431, 6.943], [-1.254, 4.444, 6.947], [2.514, 3.554, 6.94], [-2.514, 3.583, 6.952], [0.014, 2.641, 8.03], [-2.53, 2.65, 8.154], [-1.269, 1.804, 8.159], [-1.242, 5.388, 8.16], [1.216, 1.806, 8.145], [-2.525, 6.194, 8.21], [-1.383, 1.012, 9.461], [-4.94, 3.658, 9.98], [-2.62, 4.555, 9.972], [-2.879, 2.022, 10.041], [-0.07, 2.786, 10.109], [-1.402, 3.715, 12.246], [-1.4, 1.046, 12.157], [1.153, 1.898, 12.254], [-3.916, 2.812, 12.262], [-0.138, 0.151, 14.431], [-2.635, 1.916, 14.429], [-0.124, 2.817, 14.399], [-2.641, 4.588, 14.446], [1.134, 1.926, 16.621], [-1.379, 3.706, 16.629], [-1.38, 1.047, 16.615], [-3.903, 2.808, 16.626]]}}], "run_times": ["structure search with the learned potential PET-MAD (103 atoms): 577 s on 16 vCPUs (Intel Xeon).", "r²SCAN relaxation in our DFT code (103 atoms): 149 s on 16 vCPUs (AMD EPYC).", "r²SCAN single point in our DFT code (103 atoms): 105 s on 16 vCPUs (AMD EPYC)."]}